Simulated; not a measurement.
{"formula": "SrSn2Cl6·5H2O", "space_group": "C2/c", "property": "point defect", "of": {"defect": "O on Cl's site", "site": ["Cl", "8f", 0.1416, 0.1739, 0.9634]}, "method": {"name": "r²SCAN+rVV10 supercell at one k-point, searched from several starting structures in PBEsol, relaxed in VASP, given its energies by single points in our DFT code, corrected for its size, and set against HSE06's band edges", "program": "VASP 6.6.1 for the supercells' structures, with our DFT code for their energies, our DFT code for the band edges and the permittivity, and pydefect 0.10.1 for the correction", "known_error": "This sort of defect wasn't checked systematically, but donors' levels deeper than 0.1 eV were 0.4 eV from measured ones on average, and anion vacancies' 0.6 eV; formation energies were 0.5 eV off for Schottky and Frenkel pairs, nearly all in halides, and a like calculation of neutral oxygen vacancies was 0.8 eV off. All those tests but the oxygen vacancies' had VASP's energies for the supercells, and not our DFT code's. The cells weren't relaxed again in our DFT code, which would usually change the energies only slightly. A capture's relaxation and emission peak are more sensitive to that."}, "notes": ["The remaining notes are on the crystal's structure and ground state.", "The gap in r²SCAN+rVV10 is typically 20 to 30% too narrow, by our tests."], "caution": "Some of these results are doubtful; see the notes after them.", "structure": {"cell": {"a": 14.737, "b": 11.898, "c": 8.95, "beta": 115.77}, "sites": [["Sr", "4e", 0, 0.0076, 0.25], ["Sn", "8f", 0.1331, 0.3954, 0.9806], ["O", "4e", 0, 0.218, 0.25], ["O", "8f", 0.0757, 0.0911, 0.5627], ["O", "8f", 0.1822, 0.0737, 0.3152], ["H", "8f", 0.0573, 0.2673, 0.2741], ["H", "8f", 0.0567, 0.1702, 0.5439], ["H", "8f", 0.1489, 0.0936, 0.6241], ["H", "8f", 0.1861, 0.117, 0.2259], ["H", "8f", 0.2226, 0.1152, 0.4157], ["Cl", "8f", 0.0576, 0.3668, 0.5935], ["Cl", "8f", 0.1416, 0.1739, 0.9634], ["Cl", "8f", 0.1909, 0.3592, 0.3004]], "relaxed_in": "r²SCAN+rVV10", "starting_structure": "a calculated one from the Materials Project"}, "values": {"host_band_gap_eV": 4.82, "stable_charges": [1, -1], "transition_levels": [{"charges": "+1/-1", "above_valence_band_eV": 1.48, "below_conduction_band_eV": 3.34}], "formation_energy_with_fermi_level_at_valence_band_top_eV": {"+1": null, "0": 2.18, "-1": 3.44}, "formation_energy_with_fermi_level_in_mid_gap_eV": 1.02, "growth_for_these_energies": {"chemical_potentials_from_elements_at_0_K_eV": {"O": -2.52, "Cl": -1.42}, "in_equilibrium_with": ["solid SnCl₂ from the Materials Project", "solid SnCl₂·2H₂O from the Materials Project", "solid SnO₂ from the Materials Project", "solid SnCl₄·5H₂O from the Materials Project"]}, "capture_of_a_carrier": {"charge_before": 0, "captures": "electron", "zero_phonon_line_eV": 3.57, "relaxation_energy_eV": 1.43, "mean_phonon_energy_meV": 46, "huang_rhys_factor": null, "classical_barrier_to_nonradiative_capture_eV": null, "emission_peak_if_radiative_eV": 2.14, "emission_width_at_300_K_eV": 0.72}}, "ground_state": {"method": "r²SCAN+rVV10", "program": "our DFT code", "energy_above_hull_meV_per_atom": 2, "magnetic_order": "none"}, "notes_on_the_results": {"notes": ["Charges from +1 to −1 were calculated, in a supercell of 96 atoms whose images lie 10.6 Å apart. There, at one mean-value k-point, away from Γ, VASP relaxed twelve defect structures with PBEsol, and then, with r²SCAN+rVV10, the best at each charge that the defect held. A relaxation stops, often at its first step in the second functional, once it is predicted to gain under 4 meV more in the first or 8 meV in the second, and that gain is counted. One that runs out of steps may have up to 50 meV left. The size correction (after Kumagai and Oba) uses a static permittivity of 9.8 to 15.2 by axis. Of three sites it is on the one that is lowest at a charge of −1, by 0.13 and 0.52 eV in PBEsol. Its other charges were started only there, and on another site its levels may differ.", "Aligned by the mean electrostatic potential, HSE06's valence-band top lies 0.34 eV below r²SCAN+rVV10's, and its conduction-band bottom 0.26 eV above r²SCAN+rVV10's, whose gap is 4.22 eV with the supercell's settings. These values leave out spin–orbit coupling, which narrows the ground state's gap by 0.09 eV. Unless it is said below, a deep level stays put while those edges move, so its depth changes by that edge's shift.", "The formation energies and levels are from single points in our DFT code with r²SCAN+rVV10, at the same k-point, on the structures that VASP relaxed: the perfect cell's and the defect's at charges of +1, 0 and −1. The elements' energies are our DFT code's too, as the chemical potentials are. The structures, the spins, the orbitals that decide which states count and the relaxation that follows a capture are VASP's. So are r²SCAN's own gap and band edges above, and the energy by which the perfect crystal traps a carrier, which therefore compares only roughly with the energies here.", "The level (+1/−1) takes more than one electron at once (negative U), and there the charge 0 lies 0.22 eV higher.", "At a charge of −1, it has 2 H at 1.77 to 3.22 Å, 2 Sn at 2.11 Å and 1 Sr at 2.96 Å, where Cl had 3 H at 2.25 to 3.23 Å, 2 Sn at 2.65 to 3.24 Å and 1 Sr at 3.03 Å (of which 1 H is now 3.27 Å away), and lies 0.3 Å off the site, and 2 Sn atoms have moved 0.7 to 0.9 Å towards the defect's site. At a charge of +1, it has 2 H at 1.85 to 3.10 Å, 2 Sn at 1.97 to 2.24 Å and 1 Sr at 2.83 Å, where Cl had 3 H at 2.25 to 3.23 Å, 2 Sn at 2.65 to 3.24 Å and 1 Sr at 3.03 Å (of which 1 H is now 3.23 Å away), and lies 0.6 Å off the site, and one Sn atom has moved 1.2 Å towards the defect's site.", "By these energies the crystal can't form from Cl₂, H₂ and O₂ at 1000 K and 1 bar (−1.20 eV for Cl, −0.71 eV for H and −1.10 eV for O), so, of the growths that its competing phases allow, the one that needs the least of those gases is taken, whether or not it is the best. These energies put the crystal 2 meV per atom above its competing phases of other formulas, which is within the functional's error, so it is taken as level with them, which narrows the chemical potentials' range or fixes them.", "At a charge of 0 the defect can capture an electron from the conduction-band bottom, which frees 3.57 eV. The atoms then move, by 6.1 amu^½ Å in mass-weighted distance, and give 1.43 eV to phonons, so the emission peaks at 2.14 eV. Of that relaxation, 0.34 eV is the correction for the cell's size, mostly for the ions' polarisation beyond it. The motion and its forces are only those within the cell. By the forces that set off that motion, the phonons' mean energy is 46 meV. That makes the band 0.60 eV wide at half its height in the cold, and 0.72 eV at 300 K. The classical barrier to capture and the Huang–Rhys factor are too sensitive to the small forces that were left on the initial structure to be given. Any error in HSE06's gap passes into these energies. This capture is at the level (0/−1), 1.26 eV above the valence-band top and 3.57 eV below the conduction-band bottom. That isn't among the levels above, since the state at a charge of 0 misses being stable by 0.22 eV where it comes nearest. In that state, with one unpaired electron and 42% of the atoms' spin on one Sn, it has 2 H at 1.83 to 3.14 Å, 2 Sn at 2.02 to 2.15 Å and 1 Sr at 2.89 Å, where Cl had 3 H at 2.25 to 3.23 Å, 2 Sn at 2.65 to 3.24 Å and 1 Sr at 3.03 Å (of which 1 H is now 3.24 Å away), and lies 0.4 Å off the site, and 2 Sn atoms have moved 0.9 Å towards the defect's site. Stiff modes rule the phonons' mean energy, so a Huang–Rhys factor made from it would be a lower bound. The electron is taken from its band's edge, though by this method it first traps itself in this crystal, by 1.37 eV, which would lower the zero-phonon line by as much. In our tests in GaN, this method's emission peaks were 0.15 to 0.9 eV too low.", "With the Fermi level less than 1.39 eV below the conduction-band bottom its energy is below zero, so it would form until it had pushed the Fermi level back.", "Only the nearest neighbours are listed, so longer bonds may be left out. HSE06 often makes so wide a gap too narrow, by a few tenths of an eV or, in the widest, by over 2 eV, so levels may lie further from one edge or both than is given, and one just inside the true gap may be missed. The edges' error also passes into the formation energies of charged states, and of those with a shallow or localised carrier.", "With two or more holes, this defect may have a lower structure than the search found, since the atoms around it can then bond or move in more ways than were tried. So the values that this is likeliest to change aren't given, and the others are for the structures that were found."]}, "run_times": {"this_property": ["Our DFT code, r²SCAN single point, 2 runs (48 atoms): 11 s (18 k-points) and 36 s (75 k-points) on 16 vCPUs.", "Our DFT code, r²SCAN single point with band energies, 3 runs (48 atoms, 18 k-points): from 26 s (bands at 45 k-points) to 37 s (bands at 75 k-points) on 16 vCPUs (AMD EPYC), summing to 93 s.", "Our DFT code, HSE06 single point with band energies (48 atoms, 12 k-points, bands at 4 k-points): 3.1 min on 32 vCPUs (AMD EPYC).", "Our DFT code, r²SCAN single point with band energies (48 atoms, 36 k-points, bands at 4 k-points): 13 s on 16 vCPUs (AMD EPYC).", "Our DFT code, r²SCAN DFPT Γ-point phonons, permittivity and Born charges with their ground state (48 atoms, 18 k-points, further k-points of its own for the field's response): 2.3 min on 16 vCPUs (AMD EPYC).", "pydefect, finite-size charge corrections, 16 runs: 2 to 3 s each on 4 vCPUs, summing to 34 s.", "Our DFT code, r²SCAN+rVV10 single point, 4 runs (96 atoms, 1 k-point): from 38 s to 99 s (spin-polarised) on 4 vCPUs (Intel Xeon), summing to 4.0 min.", "Our DFT code, r²SCAN+rVV10 single point with band energies (48 atoms, 36 k-points, bands at 4 k-points): 58 s on 4 vCPUs (Intel Xeon).", "Its runs, timed or not, include those on the perfect crystal, and any on an element, but not those behind its hull of competing phases."]}}